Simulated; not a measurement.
{"formula": "Ag2In2SnS6", "space_group": "C2/m", "property": "Bader charges", "method": {"name": "r²SCAN, with Bader's analysis of the density", "program": "our DFT code", "known_error": "In our tests on over 100 crystals, our DFT code's and VASP's mean charges of an element differed by 0.01 e in the median, and by about 0.3 e at most, in perchlorates, where our DFT code's match a calculation with all the electrons."}, "notes": ["A Bader charge is not an oxidation state: in a salt it's usually smaller, and in an alloy it also counts how the atoms share the space.", "Our own script averages the atoms' charges, and gives any maximum of the density on a bond between two like atoms of a non-metal or metalloid to those atoms.", "The values leave out spin–orbit coupling.", "The remaining notes are on the crystal's structure and ground state.", "r²SCAN puts Cu's and Ag's filled d levels too high, so such a compound's gap is typically 0.6 to 1.1 eV too narrow, and can close."], "values": {"mean_charges_e": {"Ag": 0.51, "In": 1.42, "Sn": 1.67, "S": -0.92}, "mean_basin_volumes_Å3": {"Ag": 19.8, "In": 15.2, "Sn": 14.5, "S": 25.9}}, "structure": {"cell": {"a": 6.552, "b": 11.234, "c": 6.739, "beta": 103.41}, "sites": [["Ag", "4g", 0, 0.1507, 0], ["In", "4h", 0, 0.3324, 0.5], ["Sn", "2c", 0, 0, 0.5], ["S", "4i", 0.2732, 0, 0.2817], ["S", "8j", 0.2089, 0.1655, 0.7274]], "relaxed_in": "r²SCAN", "starting_structure": "a calculated one from the Alexandria database"}, "ground_state": {"method": "r²SCAN", "program": "our DFT code", "energy_above_hull_meV_per_atom": 36, "magnetic_order": "none"}, "run_times": {"this_property": ["Our DFT code, r²SCAN single point with Bader charges (11 atoms, 192 k-points): 23 s on 4 vCPUs (AMD EPYC)."]}}